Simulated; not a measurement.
{"fragment": "CH3C(C)CH", "formula": "C4H4", "covered_by": "N*, 4 in the cell, or 3.9 a nm²", "face": "Ru(0001)", "about": "Part of a network of reactions for the thermal atomic layer deposition of Ru on itself. The slab was cut from the crystal at rev-vdW-DF2's lattice (a = 2.711, c = 4.276 Å), and is 6.4 Å thick, with its lowest 50% of atoms held. In rev-vdW-DF2's tests of this slab with Cl, CO and an adatom, a finer k-mesh than the energies' moved an energy of adsorption by up to 0.01 eV (0.5%), a wider cell (where the site was the same) by 0.01 eV (0.6%), and more held layers by 0.07 eV (3.3%), where the percentages are of those energies' mean size.", "method": "Plane-wave PAW DFT in our DFT code. rev-vdW-DF2 made the structures and vibrations, from starts that learned potentials proposed, and r²SCAN+rVV10, optB88-vdW and RPBE are single points on those structures. optB88-vdW is close kin to rev-vdW-DF2, so their agreement shows little. RPBE has no dispersion, so it binds large fragments too weakly, to the slab and to each other. A star marks what is adsorbed. Energies are electronic, with no zero-point energy unless they say so. PET-MAD ran with D3 dispersion. The slab is Ru64, with its lowest 32 atoms held, in a cell of 1.02 nm² by 25 Å, with a dipole correction. Its k-mesh is 2×2 shifted for structures and 3×3 shifted for energies, which are extrapolated from a Gaussian smearing of 0.2 eV. Each energy had a search for lower electronic states. rev-vdW-DF2's also tested for a magnet, and the other methods have spin only where it found one. In a bond or a structure the slab's atoms are marked (s) and the layer's (l), and z is from the slab's highest atom under the layer alone. Atoms count as bonded within 1.22 times the sum of their covalent radii plus 0.1 Å, and hollows of different stacking aren't told apart. Wavenumbers are with the slab held still, so by the reduced mass the stretch of a bond to one of its atoms is too low, by up to about half where that atom is much the lighter. The layer is held still too, so the stretch of a heavy atom's bond to one of its light atoms can be several times too low. The layer's copies are spectators, and whatever the equation names is added to them. Every structure has that same count, which stay whole on the slab but are arranged anew, and its energy is taken against the layer alone, as its own search arranged it, which needn't be the lowest way. What is added can squeeze the spectators into the rest of a small cell, which can cost more than on a wide face at this coverage. Only a metal atom that is added, bare or in a complex, may bond to spectators, and not if one of its ligands is their like. Any other bond to one counts as another species, and so as another step. Whether such a layer would form, or last at a process's temperature, isn't tested here.", "the_layer_alone_in_rev-vdW-DF2": {"copies_by_their_bonds": {"N to 3 Ru": 4}}, "known_errors": ["Against 9 binding energies of H, O and small molecules on Ru, Rh and Ir, derived from measurements, the mean absolute error was 0.33 eV (29% of the mean size) in rev-vdW-DF2, 0.49 (43%) in r²SCAN+rVV10, 0.33 (29%) in optB88-vdW and 0.29 (25%) in RPBE. In rev-vdW-DF2, all of them were too strong. RPBE's error is mostly that of NH₃ and two alkanes, which it binds too weakly or not at all. In rev-vdW-DF2, 7 differences between them of over 0.2 eV (0.61 on average) were 25% off, and 100% had the right sign. So rev-vdW-DF2 missed our pass mark (0.2 eV and 25%, with differences under 50% off and 85% right in sign). Trends between faces are barely tested. No measured case had a halogen, a precursor or a large ligand, or was on Mo or a compound.", "That check is of clean faces. Among spectators only two values were checked, water's binding among O on Ru and CO's barrier to burning among O on Rh (with 0.44 of a layer, against the measured 0.5), and the mean absolute error was 0.18 eV (20% of the mean size) in rev-vdW-DF2, 0.33 (37%) in r²SCAN+rVV10, 0.18 (21%) in optB88-vdW and 0.27 (30%) in RPBE. These are too few for a pass.", "A lower arrangement may exist. A fragment that is no step's reactant has seldom had such a start.", "Of 161 random states and tops on covered faces, a search twice as long from another seed found one lower by over 0.1 eV for 29 (18%), by 1.12 eV at most, and only a higher one for 25. It found one for 1 of the 2 that had none.", "In 14 random cases with no spin in the narrower cells, VASP's r²SCAN+rVV10 gave the saddles' heights over their two ends within 0.008 eV of this program's on average (1.0% of their mean size), and 0.04 eV at worst."], "search": "The learned potential PET-MAD relaxed 56 starts, and then 48 changes to the lowest. Some were set aside, as it broke up (1 start). Another learned potential relaxed the lowest again. DFT relaxed 4 of the proposed structures.", "reaction": "4 CH4(g) → CH3C(C)CH* + 6 H2(g)", "its_energy_eV": {"covered": {"rev-vdW-DF2": 3.55, "r²SCAN+rVV10": 3.96, "optB88-vdW": 3.67, "RPBE": 5.01, "range": "1.46 eV, 36% of their mean size (0.41 eV without RPBE)", "signs": "agree"}, "clean": {"rev-vdW-DF2": 2.9, "r²SCAN+rVV10": 3.21, "optB88-vdW": 3.02, "RPBE": 4.3}}, "rise_from_the_clean_face_eV": {"rev-vdW-DF2": 0.65, "r²SCAN+rVV10": 0.75, "optB88-vdW": 0.65, "RPBE": 0.71, "range": "0.10 eV, 14% of their mean size (0.10 eV without RPBE)", "signs": "agree"}, "in_rev-vdW-DF2": {"bonded": "C to 3 Ru; C to 1 Ru; C to 2 Ru", "bonded_on_the_clean_face": "C to 3 Ru; C to 1 Ru; C to 2 Ru", "bonds_to_the_slab_Å": {"C1–Ru(s)": [1.96, 2.01, 2.14], "C2–Ru(s)": [2.26], "C3–Ru(s)": [2.07, 2.24]}, "own_bonds_Å": {"C1–C2": 1.43, "C2–C3": 1.44, "C3–H4": 1.1, "C2–C5": 1.5, "C5–H6": 1.1, "C5–H7": 1.1, "C5–H8": 1.1}, "bader_charge_e": -0.65, "bader_charges_e": {"C1": -0.48, "C2": -0.04, "C3": -0.33, "H4": 0.06, "C5": 0.03, "H6": 0.03, "H7": 0.05, "H8": 0.02}, "work_function_eV": {"the_layer_alone": 5.59, "with_it": 5.03}, "wavenumbers_cm-1": "106 144 174 245 318 351 411 508 595 636 776 878 980 1001 1082 1236 1314 1349 1419 1430 2940 2951 3001 3030", "to_the_nearest_spectators_Å": ["H4–N(l) 2.61", "C1–N(l) 2.93", "C1–N(l) 4.57"], "structure_Å": "C1 0.00 0.00 1.25; C2 0.80 -0.80 2.13; C3 0.96 -2.15 1.67; H4 1.61 -2.78 2.30; C5 1.47 -0.25 3.35; H6 0.77 -0.31 4.20; H7 1.73 0.81 3.20; H8 2.38 -0.81 3.60; Ru(s) -1.26 -0.71 -0.07; Ru(s) 0.10 1.63 0.08; Ru(s) 1.55 -0.78 -0.01; Ru(s) 0.09 -3.03 0.01; N(l) 2.87 -4.68 1.03; N(l) 1.59 2.46 1.09; N(l) -3.88 -2.40 1.06"}, "run_times": ["a search for a fragment's layers with the learned potential PET-MAD (84 atoms): 798 s on 16 vCPUs (AMD EPYC).", "anneals by molecular dynamics, and relaxations with a learned potential, and not DFT (68 atoms): 113 s on one shared H100.", "relaxations with a learned potential, and not DFT, 2 runs (68 to 76 atoms): 1 to 2 s each on one shared H100.", "rev-vdW-DF2 relaxation of a slab in our DFT code, 9 runs (68 to 76 atoms): 31 to 202 s each on 16 vCPUs (AMD EPYC, Intel Xeon).", "rev-vdW-DF2 single point on a slab in our DFT code, with a search for lower electronic states, 4 runs (68 to 76 atoms): 24 to 377 s each on 16 vCPUs (AMD EPYC, Intel Xeon).", "a search for a fragment's poses with the learned potential PET-MAD (72 atoms): 163 s on 16 vCPUs (AMD EPYC).", "a search for a fragment's poses among spectators with the learned potential PET-MAD (76 atoms): 227 s on 16 vCPUs (Intel Xeon).", "r²SCAN+rVV10 single point on a slab in our DFT code, with a search for lower electronic states, 2 runs (68 to 76 atoms): 135 to 276 s each on 16 vCPUs (AMD EPYC, Intel Xeon).", "optB88-vdW single point on a slab in our DFT code, with a search for lower electronic states, 2 runs (68 to 76 atoms): 60 to 167 s each on 16 vCPUs (AMD EPYC, Intel Xeon).", "RPBE single point on a slab in our DFT code, with a search for lower electronic states, 2 runs (68 to 76 atoms): 46 to 61 s each on 16 vCPUs (AMD EPYC).", "rev-vdW-DF2 force constants of an adsorbate by finite differences in our DFT code, 2 runs (76 atoms): 327 to 568 s each on 16 vCPUs (AMD EPYC)."]}